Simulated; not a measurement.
{"formula": "Ca2MnZrO6", "space_group": "P2_1/c", "property": "refractive index and optical absorption", "method": {"name": "r²SCAN+U by independent particles, moved to HSE06's gap, without excitons, local fields, phonons or spin–orbit coupling", "program": "dft", "known_error": "We have no test on magnets, and in our tests on 54 other crystals with direct gaps over 1.2 eV, it missed the refractive index measured below the gap by 3% on average."}, "notes": ["In a magnet one shift for all transitions is crude, and those within an ion's own shell, which colour many such crystals, are missing.", "The onsets share the error of HSE06's gap. In our tests on 44 magnetic insulators of 3d metals, HSE06 missed the measured gap, mostly an edge of absorption, by 0.7 eV on average, and was usually too wide.", "The remaining notes are on the crystal's structure and ground state.", "In our tests on oxides, the gap in r²SCAN with a U missed measured ones by 0.5 eV on average, and was about as often too wide as too narrow.", "r²SCAN+U can choose the wrong magnetic order, or give one to a crystal that really has none."], "caution": "The crystal's structure or ground state is in some doubt; see the notes after the results.", "values": {"refractive_index_at_long_wavelengths": 2.19, "electronic_permittivity": 4.81, "refractive_index_at_589_nm": 2.28, "refractive_index_at_589_nm_by_polarisation": {"at 7° from c": 2.27, "nearly perpendicular to the bc plane": 2.28, "along b": 2.29}, "birefringence_at_long_wavelengths": 0.012, "birefringence_at_589_nm": 0.016, "abbe_number": 18, "onset_of_direct_absorption_at_1_per_μm_eV": 3.73, "onset_above_band_gap_eV": 0.06, "onset_of_direct_absorption_at_10_per_μm_eV": 3.89, "direct_absorption_at_589_nm_per_μm": 0, "efficiency_of_an_ideal_solar_cell_0.5_μm_thick_by_direct_absorption_percent": 0.5}, "structure": {"cell": {"a": 5.425, "b": 5.532, "c": 9.414, "beta": 124.82}, "sites": [["Ca", "4e", 0.2381, 0.0454, 0.749], ["Mn", "2a", 0, 0, 0], ["Zr", "2d", 0.5, 0, 0.5], ["O", "4e", 0.1495, 0.2181, 0.4552], ["O", "4e", 0.2372, 0.6978, 0.4557], ["O", "4e", 0.3231, 0.0241, 0.2384]], "relaxed_in": "r²SCAN+U (U = 1.7 eV on Mn)", "starting_structure": "a calculated one from the Alexandria database"}, "ground_state": {"method": "r²SCAN+U", "program": "dft", "energy_above_hull_meV_per_atom": 3, "magnetic_order": "antiferromagnetic"}, "notes_on_the_results": {"notes": ["Every transition is moved up by 1.09 eV, which makes the least direct gap 3.67 eV, as in HSE06. That is also its band gap.", "The transition across r²SCAN+U's least direct gap, at Γ, is forbidden or nearly so: its Kane energy 2|p|²/m is under 0.01 eV. The first transition at that point whose mean Kane energy is 1 eV or more lies 0.26 eV higher.", "Some polarisation reaches 1 per μm at 3.71 eV, and at 3.83 eV all of them do, a spread of 0.11 eV. The first polarisation lies at 11° from a and the last nearly perpendicular to the ab plane, 88° apart.", "Up to 11 eV, the mean ε₂, smoothed, has peaks of 3.6 at 4.2 eV, 5.1 at 5.3 eV, 6.6 at 7.4 eV and 4.2 at 9.7 eV.", "The remaining notes are on the crystal's structure and ground state.", "In rougher runs, whose k-points may differ, another magnetic order has nearly the lowest one's energy, and a gap in r²SCAN+U that is about 0.3 eV wider."]}, "run_times": {"this_property": ["HSE06 single point with band energies (20 atoms, 36 k-points, bands at 9 k-points, spin-polarised): 59 s on 16 vCPUs (AMD EPYC).", "r²SCAN+U single point with independent-particle optics, 2 runs (20 atoms, 168 k-points, spin-polarised): 78 s (1 k-point for the optics, 70 empty bands) and 28 min (94 empty bands) on 16 vCPUs (AMD EPYC).", "Together these used 8.1 vCPU-hours."]}}